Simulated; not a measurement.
{"formula": "Cs2CoNbS4", "space_group": "P-1", "property": "relaxed structure and formation energy", "method": {"name": "r²SCAN+rVV10", "program": "dft"}, "notes": ["A learned potential took the relaxation's first steps, and DFT finished it. No distortion of lower symmetry was looked for, except any that an order of spins or orbitals brings, so the crystal may be unstable against one.", "The hull is built from a list of measured and predicted phases of these elements, in the same method. Most of those were relaxed by a learned potential and then loosely by DFT, which in a few left the potential's cell as it was.", "In our tests the cohesive energies of 22 transition metals missed by 0.4 eV per atom on average, and a compound carries its elements' errors in proportion.", "A label such as Cs1 counts that element's sites, in the structure's order.", "Our list of phases has no other structure of this formula, so none was compared.", "Without a U, the gap in r²SCAN+rVV10 of a compound with moments on an open d shell can be several times too narrow.", "r²SCAN+rVV10 can choose the wrong magnetic order, or give one to a crystal that really has none."], "caution": "Some of these results are doubtful; see the notes after them.", "structure": {"cell": {"a": 7.501, "b": 10.899, "c": 12.653, "alpha": 99.61, "beta": 94.67, "gamma": 107.91}, "sites": [["Cs", "2i", 0.0204, 0.2707, 0.1035], ["Cs", "2i", 0.1457, 0.8998, 0.6031], ["Cs", "2i", 0.3437, 0.5949, 0.3959], ["Cs", "2i", 0.4693, 0.2198, 0.897], ["Co", "2i", 0.1956, 0.4414, 0.7663], ["Co", "2i", 0.3205, 0.0639, 0.2663], ["Nb", "2i", 0.064, 0.8108, 0.2498], ["Nb", "2i", 0.4392, 0.688, 0.7496], ["S", "2i", 0.0342, 0.964, 0.1519], ["S", "2i", 0.0508, 0.6161, 0.1397], ["S", "2i", 0.1455, 0.5788, 0.6526], ["S", "2i", 0.1837, 0.2471, 0.6535], ["S", "2i", 0.3312, 0.2615, 0.3616], ["S", "2i", 0.3511, 0.9118, 0.36], ["S", "2i", 0.4516, 0.8882, 0.8473], ["S", "2i", 0.4869, 0.5482, 0.8593]], "relaxed_in": "r²SCAN+rVV10", "before_relaxation": {"source": "a calculated one from the Alexandria database", "space_group": "Fddd", "origin_choice": 2, "cell": {"a": 5.648, "b": 14.265, "c": 25.466}, "sites": [["Cs", "16g", 0.125, 0.125, 0.4495], ["Co", "8a", 0.125, 0.125, 0.125], ["Nb", "8b", 0.125, 0.125, 0.625], ["S", "32h", 0.1169, 0.2852, 0.3251]]}}, "values": {"formation_energy_eV_per_atom": -1.275, "energy_above_hull_meV_per_atom": 0, "cohesive_energy_eV_per_atom": 4.48, "band_gap_eV": 1.04, "gap_is_direct": true, "least_direct_gap_eV": 1.04, "density_g_per_cm3": 3.77, "volume_Å3_per_atom": 30.02, "magnetic_order": "ferromagnetic", "kind_of_order_is_decided_in_this_method": false, "net_moment_μB_per_formula_unit": 2.0, "dimensions_of_bonding": 3, "is_polar": false, "nearest_neighbours_Å": {"Co–S": 2.25, "Nb–S": 2.29, "Cs–S": 3.52}, "neighbours": {"Cs1, Cs2, Cs3 and Cs4": "8 S at 3.52 to 3.89 Å", "Co1 and Co2": "4 S at 2.25 to 2.33 Å and 2 Nb at 2.80 Å [CoS₄ tetrahedron, angles 105 to 118°]", "Nb1 and Nb2": "4 S at 2.29 to 2.31 Å and 2 Co at 2.80 Å [NbS₄ tetrahedron, angles 104 to 113°]", "S1, S2, S3, S4, S5, S6, S7 and S8": "1 Nb at 2.29 to 2.31 Å, 1 Co at 2.25 to 2.33 Å (Nb–S–Co 75 to 76°) and 4 Cs at 3.52 to 3.89 Å"}, "lowest_mixture_of_other_formulas": [{"formula": "Cs3NbS4", "space_group": "Pnma", "share_of_atoms": 0.6, "formation_energy_eV_per_atom": -1.522, "structure_is_from": "Alexandria"}, {"formula": "CoS", "space_group": "F-43m", "share_of_atoms": 0.2, "formation_energy_eV_per_atom": -0.494, "structure_is_from": "our own calculations"}, {"formula": "CsNb2S4", "space_group": "Pbcm", "share_of_atoms": 0.175, "formation_energy_eV_per_atom": -1.47, "structure_is_by_analogy": true}, {"formula": "Co", "share_of_atoms": 0.025}], "energy_above_that_mixture_meV_per_atom": -6}, "notes_on_the_results": {"notes": ["The crystal's relaxation began in space group Fddd with 16 atoms in the primitive cell, and didn't keep that symmetry.", "Through its 4 S, each Co shares edges with 2 Nb. Through its 4 S, each Nb shares edges with 2 Co. That count leaves out Cs.", "The formation energy is relative to bcc Cs, ferromagnetic fcc Co (lower in r²SCAN+rVV10 than its usual form), bcc Nb and orthorhombic S₈.", "The magnetic order is undecided, since the lowest states are too close to rank with confidence.", "The band gap is direct, at a point near k = (−0.27, 0.24, 0.22). Both edges of the gap belong to the minority spin. Here k is in the reciprocal axes of the conventional cell."], "on_the_method": {"known_error": "On compounds with a large volume per atom in our tests, it missed measured formation enthalpies by 0.06 eV per atom and volumes by 1.7% on average. Its competing phases and elements may have used any of our builds. Put on one zero, their energies agreed within 0.13 meV per atom in nine of ten, but about one magnetic run in fifty ended in another state."}}, "run_times": {"relaxation_and_ground_state": ["The learned potential PET-OMat, first guess at the structure, which DFT may not use (16 atoms): 7 s on 4 vCPUs (Intel Xeon).", "r²SCAN+rVV10 single point, 2 runs (16 atoms): 16 s (48 k-points, light settings) and 47 s (20 k-points, spin-polarised) on 4 vCPUs (Intel Xeon).", "r²SCAN+rVV10 single point, 16 runs (spin-polarised): from 11 s (16 atoms, 48 k-points, light settings) to 3.2 min (32 atoms, 60 k-points) on 16 vCPUs, summing to 19 min.", "r²SCAN+rVV10 relaxation, 4 runs (spin-polarised): from 33 s (16 atoms, 40 k-points, 6 steps) to 2.1 min (32 atoms, 12 k-points, 9 steps) on 16 vCPUs (Intel Xeon), summing to 4.5 min.", "r²SCAN+rVV10 single point with band energies, 3 runs (32 atoms, 60 k-points, spin-polarised): from 2.8 min (bands at 30 k-points) to 6.7 min (bands at 84 k-points) on 16 vCPUs (Intel Xeon), summing to 12 min.", "Together these used 9.6 vCPU-hours."]}}